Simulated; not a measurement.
{"material": "amorphous Al₁O₀.₃₃N₀.₇₈ on Si", "family": "amorphous insulators on silicon, germanium and other cubic channels", "design": {"channel": "Si", "host": "Al", "guest": null, "share": 0.3, "nitrogen": 0.7}, "what": "one periodic stack of amorphous Al₁O₀.₃₃N₀.₇₈ and Si(001), with two interfaces", "formula": "Al74N66O28Si88", "method": "A stack is periodic, with two abrupt interfaces on Si(001), and has no native oxide, interlayer, hydrogen or fixed charge. The insulator has just enough extra anions to take the electrons of the faces' cut bonds. The insulator was melted and quenched between the faces by the learned potential PET-MAD, with every mass set to 25 u, under restraints that keep the channel whole, its back bonds free of anions, the anions apart and the film unpolarised. Then r²SCAN relaxed it for up to about eight steps at one k-point, with the channel's inner planes held, and lined up the two sides by the potentials at their atoms. The insulator's edges are medians over 6 cells of the glass alone, which PET-MAD quenched and r²SCAN relaxed. They are from PBE0 with 1/ε∞ of exact exchange, in one snapshot of PET-MAD's zero-point and 300 K vibrations. The channel's edges are HSE06's at r²SCAN's lattice, with the valence edge raised as spin–orbit coupling raises r²SCAN's. The code is our DFT code, but for the channel's lattice and spin–orbit shift and the glass's ε∞, which are VASP's.", "check_against_measurements": {"summary": "This method failed its check, against internal photoemission from one group on 12 channels and photoemission from seven groups on silicon. Between channels, a change in the insulator's conduction edge over the channel's valence edge was 0.68 eV off (root mean square), where 0.5 was allowed and predicting no change gives 0.70. A change of insulator was 0.69 eV off for electrons, against 0.64, and 0.87 for holes, against 0.92. Without silica, both were about twice as far off as predicting no change. Against internal photoemission, the conduction edges of insulators other than silica lay 0.5 eV too low on silicon, on average, and 0.5 eV too high on germanium. Barriers for holes were 0.7 eV too high on average, and Al₂O₃'s and HfO₂'s on silicon 0.9 to 2.3 eV too high. Nine of the alloy channels weren't compared, SiGe among them. The channel's gap, which the barrier for electrons subtracts, is unchecked, as are the density, the permittivity and the bonds.", "properties": {}}, "caveats": ["The potential feels no long-range field, and it sets where the ions near the interface end up, and so the interface's dipole. Melting eight pairs again in r²SCAN moved their mean barriers by up to 0.7 eV, and the standard errors leave that out.", "A stack has a gap if r²SCAN gives it over 0.3 eV at its one k-point. The others are averaged in, and the mean is unsound if they are the majority.", "By our own rule, a cell is partly crystallised if its cations' strongest Bragg peak is over half a perfect crystal's. Glassy ones have 0.15 to 0.4 of it, and some lie between.", "The hybrid's gaps of these glasses can miss those of real films by about 2 eV either way. Silica's is 9.9 eV against a measured 8.9 (Afanas'ev and Stesmans, 2000)."], "why_null": "On silicon, melts by this potential put the conduction edges of Al₂O₃, AlN and ZrO₂ 0.9 to 1.7 eV below those from internal photoemission, so such melts' barriers are left null where the cations are mostly Al or mostly Zr.", "against_photoemission": "This very pair wasn't compared. In the check's AlN on Si, the insulator's conduction edge over the channel's valence edge is 1.70 eV below one group's measured value, and the barrier for holes is 0.53 eV below what follows from that group's gap of the insulator. Nitrogen moves the valence edge, and this design may miss by another amount.", "this_stack": {"electron_barrier_ev": null, "hole_barrier_ev": null, "r2scan_gap_at_one_k_point_ev": 1.043}, "mean_of_all_stacks": {"electron_barrier_ev": null, "hole_barrier_ev": null, "percent_with_a_gap": 60.0}, "partly_crystallised": false, "strongest_bragg_peak_of_the_cations": 0.238, "mean_atom_of_the_channel_faces": {"bonds_to_insulator_anions": 2.0, "bonds_to_insulator_cations": 0.375, "bonds_along_the_face": 0.0, "share_with_under_four_bonds": 0.0}, "largest_force_left_ev_angstrom": 0.053, "quench_ps": 13.8, "structure_from_learned_potential": {"lattice_angstrom": [[10.88, 0.0, 0.0], [0.0, 10.88, 0.0], [0.0, 0.0, 31.847]], "sites_fractional": [["Si", 0.007, 0.9906, 0.4259], ["Si", 0.2954, 0.2554, 0.4358], ["Si", 0.0018, 0.4672, 0.4264], ["Si", 0.2616, 0.7692, 0.4231], ["Si", 0.4778, 0.9729, 0.4207], ["Si", 0.7728, 0.2896, 0.4379], ["Si", 0.4714, 0.4795, 0.4434], ["Si", 0.7906, 0.7636, 0.4216], ["Si", 0.1428, 0.3569, 0.3872], ["Si", 0.3876, 0.1326, 0.383], ["Si", 0.1331, 0.8832, 0.3782], ["Si", 0.3754, 0.6131, 0.3899], ["Si", 0.6258, 0.3868, 0.3924], ["Si", 0.8732, 0.1351, 0.3915], ["Si", 0.6331, 0.8682, 0.3835], ["Si", 0.8949, 0.617, 0.3828], ["Si", 0.0024, 0.2465, 0.3441], ["Si", 0.259, 0.0108, 0.3398], ["Si", 0.0058, 0.7515, 0.3397], ["Si", 0.25, 0.4975, 0.3436], ["Si", 0.5134, 0.2599, 0.3432], ["Si", 0.7539, 0.0063, 0.3438], ["Si", 0.4989, 0.7417, 0.3437], ["Si", 0.7496, 0.5007, 0.3438], ["Si", 0.125, 0.125, 0.2989], ["Si", 0.375, 0.375, 0.2989], ["Si", 0.125, 0.625, 0.2989], ["Si", 0.375, 0.875, 0.2989], ["Si", 0.625, 0.125, 0.2989], ["Si", 0.875, 0.375, 0.2989], ["Si", 0.625, 0.625, 0.2989], ["Si", 0.875, 0.875, 0.2989], ["Si", 0.0, 0.0, 0.2562], ["Si", 0.25, 0.25, 0.2562], ["Si", 0.0, 0.5, 0.2562], ["Si", 0.25, 0.75, 0.2562], ["Si", 0.5, 0.0, 0.2562], ["Si", 0.75, 0.25, 0.2562], ["Si", 0.5, 0.5, 0.2562], ["Si", 0.75, 0.75, 0.2562], ["Si", 0.125, 0.375, 0.2135], ["Si", 0.375, 0.125, 0.2135], ["Si", 0.125, 0.875, 0.2135], ["Si", 0.375, 0.625, 0.2135], ["Si", 0.625, 0.375, 0.2135], ["Si", 0.875, 0.125, 0.2135], ["Si", 0.625, 0.875, 0.2135], ["Si", 0.875, 0.625, 0.2135], ["Si", 0.0, 0.25, 0.1708], ["Si", 0.25, 0.0, 0.1708], ["Si", 0.0, 0.75, 0.1708], ["Si", 0.25, 0.5, 0.1708], ["Si", 0.5, 0.25, 0.1708], ["Si", 0.75, 0.0, 0.1708], ["Si", 0.5, 0.75, 0.1708], ["Si", 0.75, 0.5, 0.1708], ["Si", 0.125, 0.125, 0.1281], ["Si", 0.375, 0.375, 0.1281], ["Si", 0.125, 0.625, 0.1281], ["Si", 0.375, 0.875, 0.1281], ["Si", 0.625, 0.125, 0.1281], ["Si", 0.875, 0.375, 0.1281], ["Si", 0.625, 0.625, 0.1281], ["Si", 0.875, 0.875, 0.1281], ["Si", 0.997, 0.0047, 0.0857], ["Si", 0.2471, 0.2518, 0.0876], ["Si", 0.0006, 0.5016, 0.0819], ["Si", 0.2451, 0.7528, 0.083], ["Si", 0.4967, 0.0043, 0.0859], ["Si", 0.7505, 0.2501, 0.0845], ["Si", 0.4922, 0.5062, 0.0854], ["Si", 0.7544, 0.7462, 0.0825], ["Si", 0.1305, 0.3701, 0.042], ["Si", 0.3651, 0.127, 0.0453], ["Si", 0.1125, 0.8782, 0.0414], ["Si", 0.3723, 0.6332, 0.0383], ["Si", 0.6096, 0.369, 0.0458], ["Si", 0.8838, 0.1329, 0.0401], ["Si", 0.6231, 0.8832, 0.0442], ["Si", 0.8751, 0.6163, 0.0337], ["Si", 0.0307, 0.2368, 0.9932], ["Si", 0.2296, 0.0194, 0.0022], ["Si", 0.9746, 0.7822, 0.9919], ["Si", 0.277, 0.4724, 0.0001], ["Si", 0.4672, 0.2601, 0.9996], ["Si", 0.7605, 0.9969, 0.0008], ["Si", 0.5226, 0.7468, 0.9977], ["Si", 0.7029, 0.507, 0.9996], ["N", 0.4743, 0.174, 0.5404], ["N", 0.912, 0.5545, 0.9182], ["O", 0.5996, 0.8119, 0.521], ["N", 0.5137, 0.99, 0.6897], ["N", 0.9799, 0.4323, 0.6961], ["N", 0.6833, 0.5123, 0.8622], ["Al", 0.0755, 0.8157, 0.6958], ["Al", 0.5343, 0.0793, 0.8275], ["Al", 0.9258, 0.2258, 0.9007], ["Al", 0.7992, 0.2574, 0.6299], ["O", 0.9495, 0.2437, 0.5302], ["N", 0.6999, 0.1637, 0.7329], ["N", 0.2808, 0.7388, 0.9011], ["Al", 0.4667, 0.8726, 0.4955], ["Al", 0.1855, 0.8646, 0.9235], ["N", 0.7198, 0.3782, 0.6636], ["Al", 0.7794, 0.4574, 0.9094], ["N", 0.4152, 0.6051, 0.6688], ["Al", 0.9494, 0.7105, 0.901], ["Al", 0.1985, 0.1032, 0.9263], ["Al", 0.3, 0.762, 0.5649], ["Al", 0.0157, 0.8723, 0.5632], ["Al", 0.0478, 0.2094, 0.5759], ["O", 0.1889, 0.5239, 0.9595], ["Al", 0.0155, 0.9986, 0.7674], ["N", 0.0043, 0.74, 0.5238], ["N", 0.7858, 0.7911, 0.8976], ["Al", 0.7592, 0.8938, 0.7892], ["O", 0.4461, 0.4683, 0.803], ["O", 0.9259, 0.0587, 0.8959], ["N", 0.1563, 0.4882, 0.6289], ["O", 0.5755, 0.9758, 0.5922], ["Al", 0.1825, 0.3184, 0.8629], ["Al", 0.23, 0.7803, 0.7696], ["O", 0.2707, 0.2315, 0.9017], ["Al", 0.9002, 0.9751, 0.6255], ["Al", 0.6811, 0.2214, 0.9415], ["N", 0.1285, 0.1211, 0.9786], ["O", 0.5365, 0.0093, 0.469], ["Al", 0.9818, 0.3894, 0.5045], ["N", 0.3094, 0.858, 0.819], ["N", 0.2253, 0.6235, 0.8015], ["Al", 0.898, 0.6217, 0.5441], ["O", 0.9046, 0.2282, 0.7836], ["Al", 0.5935, 0.1319, 0.4997], ["O", 0.1378, 0.6599, 0.702], ["Al", 0.325, 0.2975, 0.7071], ["N", 0.7337, 0.0576, 0.9523], ["N", 0.0824, 0.9713, 0.4738], ["N", 0.4438, 0.3217, 0.621], ["N", 0.2997, 0.9732, 0.9552], ["Al", 0.0283, 0.8142, 0.4745], ["Al", 0.2082, 0.4729, 0.5731], ["Al", 0.6994, 0.7611, 0.9464], ["Al", 0.7861, 0.786, 0.6988], ["N", 0.2173, 0.2946, 0.5628], ["Al", 0.6506, 0.3119, 0.7103], ["N", 0.9271, 0.8303, 0.6632], ["N", 0.1654, 0.9951, 0.8827], ["N", 0.9922, 0.308, 0.9477], ["Al", 0.3102, 0.999, 0.8497], ["Al", 0.7179, 0.4894, 0.5894], ["O", 0.1624, 0.722, 0.4611], ["N", 0.3802, 0.3641, 0.4648], ["N", 0.0189, 0.4964, 0.5486], ["N", 0.7662, 0.9235, 0.7311], ["O", 0.996, 0.0797, 0.7174], ["N", 0.7069, 0.4183, 0.7639], ["N", 0.8009, 0.7187, 0.8013], ["N", 0.205, 0.3285, 0.804], ["N", 0.397, 0.3904, 0.9778], ["Al", 0.0796, 0.35, 0.6605], ["Al", 0.7857, 0.2203, 0.5321], ["O", 0.8274, 0.8595, 0.9792], ["N", 0.6752, 0.4121, 0.9558], ["Al", 0.7507, 0.2532, 0.7789], ["N", 0.9108, 0.958, 0.8123], ["N", 0.154, 0.4805, 0.88], ["N", 0.7851, 0.0811, 0.6484], ["O", 0.5297, 0.5739, 0.4775], ["Al", 0.469, 0.8136, 0.7986], ["Al", 0.4529, 0.7397, 0.899], ["O", 0.8129, 0.6259, 0.7156], ["Al", 0.0458, 0.46, 0.9289], ["N", 0.4633, 0.0422, 0.8824], ["O", 0.719, 0.0626, 0.5315], ["Al", 0.6208, 0.9578, 0.6472], ["Al", 0.3323, 0.2582, 0.5168], ["O", 0.1263, 0.0746, 0.7994], ["Al", 0.8273, 0.0731, 0.7064], ["N", 0.2617, 0.6088, 0.5439], ["Al", 0.9634, 0.7924, 0.8062], ["N", 0.1935, 0.9442, 0.6764], ["Al", 0.0763, 0.5134, 0.7325], ["N", 0.6688, 0.7827, 0.6506], ["N", 0.0376, 0.0363, 0.593], ["Al", 0.8223, 0.743, 0.6232], ["Al", 0.5465, 0.4769, 0.7577], ["Al", 0.131, 0.6157, 0.5092], ["N", 0.2661, 0.158, 0.4764], ["N", 0.7409, 0.5781, 0.5413], ["O", 0.5463, 0.64, 0.7524], ["Al", 0.8186, 0.5581, 0.7699], ["N", 0.3639, 0.8779, 0.4462], ["O", 0.4243, 0.7749, 0.5983], ["Al", 0.9918, 0.4778, 0.6065], ["Al", 0.0179, 0.3214, 0.8032], ["Al", 0.2626, 0.5734, 0.9118], ["N", 0.0385, 0.7952, 0.9434], ["N", 0.9664, 0.3038, 0.6174], ["N", 0.5109, 0.1739, 0.9546], ["Al", 0.2986, 0.2388, 0.6138], ["Al", 0.6531, 0.332, 0.8576], ["N", 0.8958, 0.3796, 0.4536], ["N", 0.4896, 0.3712, 0.7121], ["N", 0.7016, 0.246, 0.4822], ["Al", 0.8271, 0.954, 0.9177], ["Al", 0.6941, 0.9174, 0.5558], ["Al", 0.1544, 0.1039, 0.6958], ["Al", 0.5105, 0.5273, 0.8525], ["O", 0.0802, 0.4974, 0.4718], ["Al", 0.4491, 0.6969, 0.7148], ["N", 0.5293, 0.8249, 0.946], ["Al", 0.2469, 0.9951, 0.4852], ["O", 0.7504, 0.7055, 0.4649], ["N", 0.0325, 0.2421, 0.8573], ["O", 0.4347, 0.5666, 0.9096], ["N", 0.7697, 0.2831, 0.8955], ["N", 0.5873, 0.9489, 0.7933], ["N", 0.5299, 0.7116, 0.847], ["N", 0.0685, 0.8356, 0.7567], ["N", 0.3705, 0.8216, 0.7401], ["Al", 0.185, 0.9712, 0.6184], ["Al", 0.7064, 0.6854, 0.8498], ["Al", 0.4268, 0.0211, 0.5694], ["O", 0.3748, 0.1197, 0.8162], ["Al", 0.2461, 0.5601, 0.674], ["N", 0.9854, 0.4959, 0.7871], ["Al", 0.6494, 0.653, 0.5027], ["O", 0.5824, 0.5421, 0.6145], ["Al", 0.0832, 0.564, 0.83], ["Al", 0.287, 0.4699, 0.7828], ["N", 0.343, 0.9182, 0.5307], ["Al", 0.5486, 0.2712, 0.5814], ["Al", 0.5217, 0.6892, 0.6292], ["N", 0.7147, 0.3048, 0.5785], ["Al", 0.0269, 0.0598, 0.8484], ["O", 0.3134, 0.0701, 0.6053], ["Al", 0.6125, 0.0121, 0.7356], ["Al", 0.2198, 0.7437, 0.8469], ["O", 0.1637, 0.8331, 0.588], ["Al", 0.5102, 0.4437, 0.6553], ["N", 0.2909, 0.1329, 0.7309], ["N", 0.6363, 0.6434, 0.9817], ["Al", 0.3548, 0.9691, 0.7072], ["N", 0.5025, 0.3517, 0.8838], ["N", 0.8419, 0.8633, 0.5811], ["N", 0.204, 0.2381, 0.663], ["O", 0.6394, 0.2091, 0.8204], ["Al", 0.471, 0.9941, 0.939], ["Al", 0.2524, 0.1715, 0.7848], ["N", 0.0451, 0.7217, 0.8514], ["Al", 0.8379, 0.4985, 0.6775], ["O", 0.9088, 0.86, 0.4373], ["Al", 0.4332, 0.2089, 0.9008], ["Al", 0.5105, 0.4359, 0.9356], ["N", 0.8548, 0.5726, 0.6194], ["N", 0.2425, 0.4499, 0.7247]]}, "structure_after_r2scan": {"lattice_angstrom": [[10.88, 0.0, 0.0], [0.0, 10.88, 0.0], [0.0, 0.0, 31.847]], "sites_fractional": [["Si", 0.0017, 0.9885, 0.4246], ["Si", 0.2915, 0.2545, 0.4349], ["Si", 0.9969, 0.467, 0.4258], ["Si", 0.2571, 0.7687, 0.4225], ["Si", 0.4752, 0.9712, 0.4204], ["Si", 0.768, 0.2878, 0.4371], ["Si", 0.4665, 0.4807, 0.442], ["Si", 0.786, 0.7611, 0.4213], ["Si", 0.1393, 0.357, 0.3872], ["Si", 0.3863, 0.1324, 0.3831], ["Si", 0.1301, 0.883, 0.3776], ["Si", 0.3699, 0.6125, 0.3895], ["Si", 0.6227, 0.3876, 0.3927], ["Si", 0.8695, 0.1346, 0.3915], ["Si", 0.6303, 0.8676, 0.3834], ["Si", 0.8915, 0.6167, 0.3825], ["Si", 0.0006, 0.2457, 0.3438], ["Si", 0.2583, 0.01, 0.3396], ["Si", 0.004, 0.7502, 0.3394], ["Si", 0.2475, 0.496, 0.3429], ["Si", 0.5125, 0.2594, 0.3428], ["Si", 0.7528, 0.0048, 0.3435], ["Si", 0.4966, 0.7405, 0.3435], ["Si", 0.7477, 0.4993, 0.3433], ["Si", 0.125, 0.125, 0.2989], ["Si", 0.375, 0.375, 0.2989], ["Si", 0.125, 0.625, 0.2989], ["Si", 0.375, 0.875, 0.2989], ["Si", 0.625, 0.125, 0.2989], ["Si", 0.875, 0.375, 0.2989], ["Si", 0.625, 0.625, 0.2989], ["Si", 0.875, 0.875, 0.2989], ["Si", 0.0, 0.0, 0.2562], ["Si", 0.25, 0.25, 0.2562], ["Si", 0.0, 0.5, 0.2562], ["Si", 0.25, 0.75, 0.2562], ["Si", 0.5, 0.0, 0.2562], ["Si", 0.75, 0.25, 0.2562], ["Si", 0.5, 0.5, 0.2562], ["Si", 0.75, 0.75, 0.2562], ["Si", 0.125, 0.375, 0.2135], ["Si", 0.375, 0.125, 0.2135], ["Si", 0.125, 0.875, 0.2135], ["Si", 0.375, 0.625, 0.2135], ["Si", 0.625, 0.375, 0.2135], ["Si", 0.875, 0.125, 0.2135], ["Si", 0.625, 0.875, 0.2135], ["Si", 0.875, 0.625, 0.2135], ["Si", 0.0, 0.25, 0.1708], ["Si", 0.25, 0.0, 0.1708], ["Si", 0.0, 0.75, 0.1708], ["Si", 0.25, 0.5, 0.1708], ["Si", 0.5, 0.25, 0.1708], ["Si", 0.75, 0.0, 0.1708], ["Si", 0.5, 0.75, 0.1708], ["Si", 0.75, 0.5, 0.1708], ["Si", 0.125, 0.125, 0.1281], ["Si", 0.375, 0.375, 0.1281], ["Si", 0.125, 0.625, 0.1281], ["Si", 0.375, 0.875, 0.1281], ["Si", 0.625, 0.125, 0.1281], ["Si", 0.875, 0.375, 0.1281], ["Si", 0.625, 0.625, 0.1281], ["Si", 0.875, 0.875, 0.1281], ["Si", 0.9961, 0.0054, 0.0856], ["Si", 0.2455, 0.2526, 0.0875], ["Si", 0.9983, 0.5033, 0.0821], ["Si", 0.2434, 0.7534, 0.0833], ["Si", 0.4956, 0.0048, 0.0862], ["Si", 0.7486, 0.2511, 0.0846], ["Si", 0.4916, 0.5053, 0.0851], ["Si", 0.752, 0.7476, 0.0825], ["Si", 0.1254, 0.3701, 0.0423], ["Si", 0.3622, 0.1249, 0.0454], ["Si", 0.1103, 0.8772, 0.0412], ["Si", 0.3672, 0.6316, 0.0383], ["Si", 0.6068, 0.3663, 0.0451], ["Si", 0.8807, 0.1338, 0.0402], ["Si", 0.6186, 0.8824, 0.0438], ["Si", 0.87, 0.617, 0.0333], ["Si", 0.0258, 0.2374, 0.9935], ["Si", 0.2249, 0.0196, 0.0024], ["Si", 0.9701, 0.7832, 0.9921], ["Si", 0.2708, 0.4717, 0.0003], ["Si", 0.4612, 0.2585, 0.9994], ["Si", 0.756, 0.9977, 0.0015], ["Si", 0.5164, 0.746, 0.9976], ["Si", 0.6975, 0.5072, 0.9993], ["N", 0.4666, 0.1726, 0.54], ["N", 0.9059, 0.5527, 0.9171], ["O", 0.5948, 0.8117, 0.5205], ["N", 0.5034, 0.9884, 0.6895], ["N", 0.9705, 0.4278, 0.6964], ["N", 0.6748, 0.5122, 0.8616], ["Al", 0.0654, 0.8137, 0.696], ["Al", 0.5245, 0.0793, 0.8276], ["Al", 0.9171, 0.2255, 0.9008], ["Al", 0.7901, 0.2563, 0.6299], ["O", 0.9418, 0.2432, 0.5297], ["N", 0.6902, 0.1615, 0.7328], ["N", 0.2725, 0.7384, 0.9011], ["Al", 0.4608, 0.8706, 0.4951], ["Al", 0.178, 0.8651, 0.9238], ["N", 0.7098, 0.3759, 0.6637], ["Al", 0.7717, 0.4574, 0.9089], ["N", 0.4051, 0.603, 0.6683], ["Al", 0.9409, 0.7102, 0.9009], ["Al", 0.19, 0.1037, 0.9265], ["Al", 0.2925, 0.7608, 0.5649], ["Al", 0.0071, 0.8712, 0.5632], ["Al", 0.0388, 0.2085, 0.5758], ["O", 0.1826, 0.5226, 0.9596], ["Al", 0.0064, 0.9964, 0.7675], ["N", 0.9981, 0.7404, 0.5232], ["N", 0.7777, 0.7912, 0.8975], ["Al", 0.7495, 0.8925, 0.789], ["O", 0.4362, 0.4678, 0.8028], ["O", 0.9174, 0.0583, 0.8955], ["N", 0.1455, 0.4871, 0.6286], ["O", 0.5673, 0.9752, 0.592], ["Al", 0.1732, 0.3181, 0.8629], ["Al", 0.2201, 0.7787, 0.7699], ["O", 0.2627, 0.2305, 0.9009], ["Al", 0.8914, 0.9726, 0.6259], ["Al", 0.6753, 0.2231, 0.9423], ["N", 0.1246, 0.1225, 0.9793], ["O", 0.5322, 0.0075, 0.4689], ["Al", 0.9749, 0.3884, 0.5038], ["N", 0.2988, 0.8584, 0.8191], ["N", 0.2166, 0.6233, 0.8019], ["Al", 0.89, 0.6216, 0.5413], ["O", 0.8952, 0.2291, 0.7832], ["Al", 0.5872, 0.1318, 0.4993], ["O", 0.1273, 0.658, 0.7016], ["Al", 0.3145, 0.2966, 0.7073], ["N", 0.7317, 0.0615, 0.9532], ["N", 0.0783, 0.9704, 0.4721], ["N", 0.4353, 0.3187, 0.6206], ["N", 0.2923, 0.9737, 0.9547], ["Al", 0.0246, 0.814, 0.4741], ["Al", 0.2, 0.4721, 0.5732], ["Al", 0.6917, 0.7624, 0.9463], ["Al", 0.7763, 0.7832, 0.6986], ["N", 0.2086, 0.2935, 0.5626], ["Al", 0.6418, 0.3106, 0.7106], ["N", 0.9173, 0.8276, 0.6631], ["N", 0.1563, 0.9955, 0.8828], ["N", 0.9873, 0.3064, 0.9473], ["Al", 0.3011, 0.9991, 0.8502], ["Al", 0.7102, 0.4889, 0.5894], ["O", 0.1596, 0.7223, 0.4611], ["N", 0.3762, 0.3638, 0.4635], ["N", 0.0096, 0.4971, 0.5479], ["N", 0.7551, 0.9214, 0.7308], ["O", 0.9863, 0.0767, 0.7174], ["N", 0.697, 0.4146, 0.7632], ["N", 0.7911, 0.7178, 0.8011], ["N", 0.1948, 0.3278, 0.8037], ["N", 0.39, 0.3886, 0.9778], ["Al", 0.0694, 0.3488, 0.6598], ["Al", 0.778, 0.2198, 0.5318], ["O", 0.8239, 0.8621, 0.9786], ["N", 0.668, 0.4127, 0.9555], ["Al", 0.7409, 0.2507, 0.779], ["N", 0.901, 0.9565, 0.8118], ["N", 0.1465, 0.4802, 0.8799], ["N", 0.776, 0.0798, 0.6483], ["O", 0.5225, 0.5769, 0.4765], ["Al", 0.458, 0.8159, 0.7993], ["Al", 0.4447, 0.7389, 0.8991], ["O", 0.8035, 0.6234, 0.7156], ["Al", 0.0393, 0.4589, 0.929], ["N", 0.4546, 0.0425, 0.8821], ["O", 0.7122, 0.0624, 0.5317], ["Al", 0.6105, 0.9552, 0.6472], ["Al", 0.3251, 0.2579, 0.5162], ["O", 0.1158, 0.0745, 0.7993], ["Al", 0.8171, 0.0712, 0.7064], ["N", 0.2542, 0.6074, 0.5441], ["Al", 0.9535, 0.7909, 0.8062], ["N", 0.1844, 0.9424, 0.6765], ["Al", 0.0661, 0.5105, 0.7325], ["N", 0.6593, 0.7808, 0.6504], ["N", 0.0283, 0.0346, 0.5931], ["Al", 0.8134, 0.7398, 0.6229], ["Al", 0.5365, 0.4733, 0.7574], ["Al", 0.1252, 0.6152, 0.5088], ["N", 0.2619, 0.1572, 0.4757], ["N", 0.7334, 0.5776, 0.5414], ["O", 0.5394, 0.634, 0.7503], ["Al", 0.8079, 0.5562, 0.77], ["N", 0.3611, 0.876, 0.445], ["O", 0.4165, 0.7734, 0.5984], ["Al", 0.9813, 0.4773, 0.6056], ["Al", 0.0083, 0.3206, 0.8032], ["Al", 0.2552, 0.5727, 0.9119], ["N", 0.0304, 0.7967, 0.9429], ["N", 0.9567, 0.3036, 0.6167], ["N", 0.5045, 0.1733, 0.954], ["Al", 0.2896, 0.2372, 0.6137], ["Al", 0.6442, 0.3317, 0.8579], ["N", 0.8912, 0.3785, 0.4525], ["N", 0.4799, 0.3681, 0.7118], ["N", 0.6957, 0.2451, 0.4815], ["Al", 0.8227, 0.9532, 0.9192], ["Al", 0.6874, 0.9171, 0.5558], ["Al", 0.1448, 0.1026, 0.6957], ["Al", 0.5014, 0.5256, 0.8525], ["O", 0.0734, 0.4984, 0.4713], ["Al", 0.4387, 0.6934, 0.7147], ["N", 0.5219, 0.8252, 0.9458], ["Al", 0.2422, 0.9948, 0.4842], ["O", 0.7491, 0.7021, 0.4651], ["N", 0.0231, 0.242, 0.857], ["O", 0.4272, 0.5671, 0.9102], ["N", 0.7616, 0.2835, 0.8952], ["N", 0.5777, 0.9487, 0.7934], ["N", 0.5202, 0.7109, 0.8468], ["N", 0.0592, 0.8338, 0.7568], ["N", 0.362, 0.8184, 0.7407], ["Al", 0.1761, 0.9698, 0.6184], ["Al", 0.6971, 0.6854, 0.8498], ["Al", 0.4185, 0.0195, 0.569], ["O", 0.3651, 0.1185, 0.8159], ["Al", 0.236, 0.5585, 0.6739], ["N", 0.9759, 0.4954, 0.7872], ["Al", 0.643, 0.6524, 0.5023], ["O", 0.5738, 0.5402, 0.6144], ["Al", 0.0741, 0.5634, 0.8303], ["Al", 0.277, 0.4698, 0.7828], ["N", 0.3361, 0.9159, 0.5301], ["Al", 0.541, 0.2681, 0.5815], ["Al", 0.5129, 0.6867, 0.6293], ["N", 0.7065, 0.3048, 0.5782], ["Al", 0.0181, 0.0599, 0.8485], ["O", 0.304, 0.0683, 0.6047], ["Al", 0.602, 0.0105, 0.7356], ["Al", 0.2106, 0.7434, 0.8471], ["O", 0.1555, 0.8323, 0.5876], ["Al", 0.5018, 0.4406, 0.6552], ["N", 0.281, 0.1318, 0.7308], ["N", 0.63, 0.643, 0.9812], ["Al", 0.3451, 0.9669, 0.7075], ["N", 0.4936, 0.3535, 0.8837], ["N", 0.8346, 0.8618, 0.581], ["N", 0.1947, 0.2373, 0.6629], ["O", 0.6299, 0.2086, 0.8207], ["Al", 0.4624, 0.9945, 0.939], ["Al", 0.2424, 0.1704, 0.7848], ["N", 0.0361, 0.7214, 0.8512], ["Al", 0.8287, 0.4953, 0.6778], ["O", 0.9043, 0.8583, 0.4365], ["Al", 0.4254, 0.2098, 0.9007], ["Al", 0.5032, 0.4366, 0.9359], ["N", 0.8449, 0.5694, 0.6206], ["N", 0.2335, 0.4497, 0.7247]]}, "definitions": "The barrier for holes is the channel's valence edge less the insulator's, and that for electrons is the insulator's conduction edge less the channel's. By our own rule, the glass's valence edge passes over one filled level for every 20 anions, which in oxides usually puts it 0.2 to 0.7 eV under the highest, and with nitrogen can put it further. Its conduction edge passes over up to as many empty levels that are spread over fewer than ten atoms.", "run_times": ["r²SCAN and HSE06 on the channel's crystal in our DFT code (8 atoms): 26 s on 16 vCPUs (Intel Xeon).", "melt, quench and vibrations of the glass with PET-MAD, 6 runs (135 atoms): 2,981 to 3,969 s each on 4 vCPUs (AMD EPYC).", "r²SCAN relaxation of the glass in our DFT code, 6 runs (135 atoms): 101 to 313 s each on 16 vCPUs (AMD EPYC, Intel Xeon).", "levels of the glass in our DFT code, once with HSE06 and twice with dielectric-dependent PBE0, 6 runs (135 atoms): 125 to 267 s each on 16 vCPUs (AMD EPYC).", "melt and quench of the insulator on the channel with PET-MAD, 10 runs (256 atoms): 643 to 3,160 s each on 16 vCPUs (AMD EPYC, Intel Xeon).", "r²SCAN relaxation of the stack in our DFT code, 10 runs (256 atoms): 83 to 354 s each on 16 vCPUs (AMD EPYC, Intel Xeon)."]}